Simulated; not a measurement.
{"formula": "Zn2Sn2SbP3", "space_group": "C2", "property": "refractive index and optical absorption", "method": {"name": "r²SCAN+rVV10 by independent particles, moved to HSE06's gap, without excitons, local fields, phonons or spin–orbit coupling", "program": "dft", "known_error": "In our tests on 54 crystals with direct gaps over 1.2 eV, it missed the refractive index measured below the gap by 3% on average, while Abbe numbers were about a quarter too high, and absorption near the edge was often only half the measured."}, "notes": ["If p, d or f levels of Sb form a band edge, spin–orbit coupling mixes them, which can shrink the spread between polarisations.", "The onsets share the error of HSE06's gap. In our tests on 150 semiconductors to which it gave 1 to 4 eV, HSE06 missed the measured gap by 0.3 eV on average, and was up to about 1 eV too narrow in ionic ones.", "The remaining notes are on the crystal's structure and ground state.", "Without spin–orbit coupling, a narrow gap in r²SCAN+rVV10 of a compound of Sb, Te, Hg or Tl can be too wide as well as too narrow."], "caution": "Some of these results are doubtful; see the notes after them.", "values": {"refractive_index_at_long_wavelengths": 3.4, "electronic_permittivity": 11.5, "refractive_index_at_589_nm": 4.26, "refractive_index_at_589_nm_by_polarisation": {"at 56° from c": 3.99, "along b": 4.27, "at 29° from a": 4.5}, "birefringence_at_long_wavelengths": 0.161, "birefringence_at_589_nm": 0.509, "abbe_number": null, "onset_of_direct_absorption_at_1_per_μm_eV": 1.2, "onset_above_band_gap_eV": 0.14, "onset_of_direct_absorption_at_10_per_μm_eV": 2.14, "direct_absorption_at_589_nm_per_μm": 8.8, "efficiency_of_an_ideal_solar_cell_0.5_μm_thick_by_direct_absorption_percent": 28.1}, "structure": {"cell": {"a": 12.957, "b": 5.784, "c": 5.799, "beta": 116.56}, "sites": [["Zn", "4c", 0.1353, 0, 0.8619], ["Sn", "4c", 0.1284, 0.5349, 0.3912], ["Sb", "2a", 0, 0.2332, 0], ["P", "2b", 0, 0.7947, 0.5], ["P", "4c", 0.25, 0.2703, 0.7678]], "relaxed_in": "r²SCAN+rVV10", "starting_structure": "a calculated one from the Open Quantum Materials Database"}, "ground_state": {"method": "r²SCAN+rVV10", "program": "dft", "energy_above_hull_meV_per_atom": 32, "magnetic_order": "none"}, "notes_on_the_results": {"notes": ["Every transition is moved up by 0.38 eV, which makes the least direct gap 1.06 eV, as in HSE06. That is also its band gap.", "The transition across r²SCAN+rVV10's least direct gap, at Γ, is allowed: its Kane energy 2|p|²/m is 3.00 eV, as a mean over polarisations. Another strong transition lies only 0.13 eV higher, and isn't counted.", "Some polarisation reaches 1 per μm at 1.10 eV, and at 1.27 eV all of them do, a spread of 0.17 eV. The first polarisation lies at 23° from a and the last at 41° from c, 81° apart.", "Up to 8 eV, the mean ε₂, smoothed, has peaks of 11 at 2.6 eV and 19 at 4.8 eV.", "Light of 589 nm lies above the direct gap, so the index there is the real part of a complex one, which we haven't tested and which can change fast with the wavelength. The mean index rises by 0.1150 from 656 to 486 nm, for an Abbe number of 28.4, which doesn't count, since the crystal absorbs at or near those wavelengths.", "Sunlight (AM1.5G) offers 45.3 mA/cm² above the band gap of 1.06 eV, of which a film 500 nm thick on a mirror, with no reflection at its front, absorbs 39.9. With only the radiative loss of a perfect absorber with that gap, a film's efficiency would be 28.1%.", "Spin–orbit coupling, which is left out, narrows the least direct gap by 0.07 eV, and may move the onsets by as much."]}, "run_times": {"this_property": ["HSE06 single point with band energies (8 atoms, 75 k-points, bands at 3 k-points): 18 s on 16 vCPUs (AMD EPYC).", "r²SCAN+rVV10 single point with independent-particle optics, 2 runs (8 atoms, 200 k-points): 32 s (1 k-point for the optics, 13 empty bands) and 7.0 min (37 empty bands) on 4 vCPUs (AMD EPYC).", "Together these used 35 vCPU-minutes."]}}